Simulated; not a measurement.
{"formula": "Y3Mg3CuAgAu", "space_group": "P-6", "property": "Bader charges", "method": {"name": "r²SCAN, with Bader's analysis of the density", "program": "our DFT code", "known_error": "In our tests on over 100 crystals, our DFT code's and VASP's mean charges of an element differed by 0.01 e in the median, and by about 0.3 e at most, in perchlorates, where our DFT code's match a calculation with all the electrons."}, "notes": ["A Bader charge is not an oxidation state: in a salt it's usually smaller, and in an alloy it also counts how the atoms share the space.", "Our own script averages the atoms' charges, and gives any maximum of the density on a bond between two like atoms of a non-metal or metalloid to those atoms.", "Electrons between the atoms, as in an electride, count as an atom's unless the density has a maximum there.", "The values leave out spin–orbit coupling."], "values": {"mean_charges_e": {"Y": 1.58, "Mg": 1.26, "Cu": -3.13, "Ag": -2.45, "Au": -2.93}, "mean_basin_volumes_Å3": {"Y": 17.9, "Mg": 9.1, "Cu": 41.0, "Ag": 39.2, "Au": 41.1}}, "structure": {"cell": {"a": 7.587, "c": 4.063}, "sites": [["Y", "3j", 0.4126, 0.007, 0], ["Mg", "3k", 0.2383, 0.2378, 0.5], ["Cu", "1a", 0, 0, 0], ["Ag", "1d", "1/3", "2/3", 0.5], ["Au", "1f", "2/3", "1/3", 0.5]], "relaxed_in": "r²SCAN", "starting_structure": "a calculated one from the Open Quantum Materials Database"}, "ground_state": {"method": "r²SCAN", "program": "our DFT code", "energy_above_hull_meV_per_atom": 0, "magnetic_order": "none"}, "run_times": {"this_property": ["Our DFT code, r²SCAN single point with Bader charges (9 atoms, 588 k-points): 39 s on 4 vCPUs (AMD EPYC)."]}}